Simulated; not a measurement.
{"material": "amorphous SiO₂/largely crystalline HfO₂ with an oxide layer of 50% La and 50% Lu, at 3.6×10¹⁴ cations/cm²", "family": "thinner and thicker dipole layers between amorphous silica and largely crystalline hafnia", "design": {"dopant": "Lu", "codopant": "La", "share": 50, "cations": 4}, "added_cations_1e14_per_cm2": {"La": 1.81, "Lu": 1.81}, "method": "Learned potentials made this structure. NEP89 quenched the two films, and PET-MAD relaxed them, and then, with every mass set to 25 u, melted the middle of the stack at 5000 K, held it at 3200 K for 4.5 ps, cooled it to 1400 K in 9 ps and then to 100 K, and relaxed it. r²SCAN at 500 eV (PAW, Γ point, dipole correction) then relaxed it for up to 12 steps, towards 0.12 eV/Å. Atoms tagged 0 stayed where the potentials put them, and those tagged 2 moved as one body. The undoped stacks' and crystalline oxides' values were calculated beforehand in the DFT code, with the same PAW files. A threshold shift is the vacuum step of a blank, which is the same stack with a layer of HfO₂, less this stack's. The blank's layer has as many cations as this one. What HSE06 adds to the blank is taken from a blank with eight. No cell was tested for whether bonds still join the silica to the hafnia.", "check_against_measurements": "At this dose the method failed its check. With La, Al and Y, mean shifts from the blank were 0.165 V off, where predicting no shift gives 0.166, though the three came out in the measured order. From the stack with no layer, which wasn't the check's zero, they were 0.05 V off. The measured values were interpolated or scaled from other doses, and the other elements and quantities are unchecked at this one. Measured with La alone, in other stacks: −55 mV for each 10¹⁴/cm² (Suarez-Segovia et al., IEEE Electron Device Letters), and −0.35 V from a cap of unknown dose (Sato et al., VLSI Symposium 2008). No measured shift was compared for Lu.", "limits": "There is no silicon channel, gate metal or fixed charge, and the layer was put at the interface by hand. The potentials have no explicit long-range electrostatics. PET-MAD's energies favour large dipoles more than r²SCAN's do, so it probably exaggerates differences between layers. The slab's free faces can set its gap. The melt's height is fixed by an assumed volume for each oxide, which the added thickness mostly repeats.", "note": "This is one small glass. Its step scatters from glass to glass by 0.6 to 1.2 V, depending on the layer, so only the mean of many is a prediction. A state's shares are as the DFT code divides it among the atoms, and another division would give other shares.", "zero_of_the_shifts": "The blank only adds HfO₂ to HfO₂, which should shift nothing, yet its vacuum step lies 0.21 ± 0.05 V from that of the stack with no layer, for an unknown cause. So the zero of these shifts is unsure by about that much, and those from the blank were mostly more negative than the measured ones.", "threshold_shift_of_all_cells_V": {"mean": -0.319, "standard_error": 0.07, "cells": 128, "mean_from_the_stack_with_no_layer": -0.106}, "r2SCAN": {"vacuum_step_hafnia_less_silica_eV": -2.097, "slab_gap_eV": 3.781, "highest_filled_state_shares": {"O": 0.89, "Si": 0.03, "Hf": 0.01, "La": 0.0, "Lu": 0.08}, "lowest_empty_state_shares": {"O": 0.4, "Si": 0.0, "Hf": 0.6, "La": 0.0, "Lu": 0.0}, "threshold_shift_V": 0.683, "largest_force_left_eV_per_angstrom": 0.148, "dopants": {"La": {"effective_coordination_number": 5.58, "oxygen_bond_angstrom": 2.429, "share_of_its_oxygens_on_Si": 0.64, "share_of_its_oxygens_on_Hf": 0.36}, "Lu": {"effective_coordination_number": 4.77, "oxygen_bond_angstrom": 2.172, "share_of_its_oxygens_on_Si": 0.82, "share_of_its_oxygens_on_Hf": 0.55}}, "Si_O_Si_bridges": 39, "oxygens_on_one_Si": 18, "O_O_bonds": 0}, "structure_from_the_learned_potentials": {"cell_angstrom": [10.5, 10.5, 28.0], "elements": "O O O O O Si Si Si Si O Si Si O O O O O O O O Si Si O O Si Si O O O O Si O O Si Si O O Si O O Si Si Si Si O Si O O O O O O Si Si O O O Si O O O O O Si O O O O O Si O O Hf O Hf Hf Hf Hf O O O O O O O O O O O Hf O O O O O O O O O O O O O O Hf Hf Hf O O O O O Hf Hf Hf O O O O O Hf Hf Hf Hf Hf Hf O Hf O Hf Hf O O O O O Hf Hf O O Hf O O O O O La O O Lu La O Lu O", "tags": "0110100111100100111001010110001111000011111110111000011100000000001110012211112111212112212221211212122112122121212112121221222211221111212221121111111111", "positions_angstrom": [[1.5, 6.109, 8.686], [6.453, 2.278, 12.827], [4.145, 8.616, 14.262], [9.453, 1.032, 5.359], [0.823, 10.188, 11.666], [4.208, 8.184, 6.364], [9.647, 2.476, 6.154], [6.369, 6.16, 11.699], [2.631, 8.106, 13.962], [3.84, 9.342, 10.708], [7.314, 4.261, 9.656], [3.072, 6.487, 8.552], [7.533, 4.379, 8.055], [7.975, 6.48, 12.007], [8.498, 3.562, 5.74], [2.8, 2.696, 7.678], [0.688, 4.395, 15.051], [9.984, 5.039, 12.714], [5.418, 7.47, 11.719], [9.347, 2.106, 7.717], [7.524, 4.675, 6.468], [9.276, 5.667, 11.362], [7.769, 8.031, 7.797], [0.616, 2.563, 13.117], [6.704, 9.218, 7.827], [0.358, 7.266, 9.035], [9.755, 10.147, 15.481], [3.265, 4.152, 5.593], [8.193, 6.123, 6.084], [9.105, 8.671, 5.557], [10.34, 3.765, 13.781], [7.735, 8.711, 16.66], [9.665, 0.43, 9.752], [5.831, 2.171, 11.332], [9.963, 10.041, 5.87], [0.976, 9.902, 5.351], [5.645, 8.907, 6.642], [2.952, 1.328, 8.542], [5.799, 0.576, 11.02], [3.198, 1.418, 14.274], [8.712, 8.918, 15.312], [3.886, 7.799, 11.234], [0.702, 10.335, 10.096], [3.862, 0.901, 15.643], [10.084, 6.667, 10.366], [2.338, 2.895, 6.121], [1.88, 1.022, 9.768], [3.588, 6.737, 10.06], [6.341, 5.446, 10.234], [3.351, 7.867, 7.717], [0.69, 3.065, 5.989], [9.98, 10.101, 7.492], [4.397, 5.188, 6.232], [4.982, 10.213, 9.954], [5.925, 9.126, 9.232], [4.382, 2.87, 11.503], [5.934, 4.643, 6.028], [2.359, 10.478, 5.966], [3.961, 5.355, 7.8], [3.424, 9.337, 5.544], [2.252, 0.192, 7.598], [2.692, 1.472, 5.371], [4.458, 0.77, 8.806], [8.807, 7.499, 6.69], [10.143, 7.243, 7.554], [4.354, 6.725, 5.617], [0.839, 8.784, 9.435], [8.737, 4.453, 10.43], [6.709, 2.835, 10.111], [9.003, 0.622, 8.274], [7.481, 0.161, 7.844], [2.769, 7.626, 12.389], [4.008, 5.088, 22.221], [5.158, 3.337, 22.645], [8.332, 8.683, 18.592], [5.774, 3.299, 17.294], [3.157, 4.842, 18.592], [0.707, 10.262, 16.93], [10.408, 3.347, 22.649], [1.645, 10.395, 18.887], [2.157, 6.778, 14.788], [6.95, 3.258, 19.016], [2.716, 3.345, 22.596], [1.614, 5.341, 17.403], [5.479, 5.089, 20.832], [4.306, 3.182, 18.889], [9.417, 6.991, 18.69], [5.478, 8.59, 20.829], [10.405, 10.346, 22.644], [5.767, 8.874, 15.256], [7.963, 10.344, 22.595], [8.005, 8.594, 20.638], [5.48, 1.592, 20.826], [6.072, 6.878, 15.47], [2.714, 10.342, 22.592], [9.551, 10.335, 18.196], [4.047, 2.152, 16.699], [2.758, 1.597, 20.637], [7.266, 1.834, 16.874], [2.756, 8.596, 20.632], [6.992, 5.06, 17.135], [5.156, 10.341, 22.642], [5.153, 6.839, 22.644], [9.593, 5.236, 16.759], [5.504, 6.636, 17.413], [1.344, 10.347, 21.119], [3.1, 1.492, 18.525], [8.007, 5.093, 20.64], [10.404, 6.843, 22.645], [6.827, 6.935, 18.94], [7.962, 6.847, 22.595], [6.05, 3.437, 15.199], [6.597, 3.341, 21.12], [8.219, 1.506, 18.562], [1.347, 3.347, 21.121], [4.844, 8.538, 17.079], [0.905, 1.736, 16.676], [8.008, 1.596, 20.638], [7.102, 10.345, 19.051], [7.966, 3.344, 22.596], [8.46, 5.209, 18.498], [4.006, 8.59, 22.218], [9.257, 8.594, 22.223], [0.683, 6.641, 16.093], [6.593, 6.841, 21.12], [9.26, 5.093, 22.224], [2.712, 6.846, 22.588], [4.012, 1.59, 22.22], [1.367, 8.258, 17.209], [0.45, 3.637, 17.105], [6.595, 10.342, 21.119], [0.228, 8.596, 20.833], [3.763, 6.85, 18.688], [4.456, 4.95, 17.035], [2.919, 10.463, 16.659], [7.535, 9.366, 14.279], [9.26, 1.596, 22.224], [3.242, 8.887, 18.358], [0.23, 1.6, 20.833], [2.757, 5.091, 20.635], [1.342, 6.845, 21.116], [4.236, 10.465, 18.979], [9.458, 3.283, 18.423], [0.228, 5.095, 20.831], [5.952, 5.224, 12.95], [1.623, 9.3, 14.358], [4.342, 3.632, 13.578], [1.702, 3.273, 18.864], [9.495, 7.489, 15.149], [7.285, 1.742, 14.665], [7.69, 5.379, 14.75], [8.869, 3.277, 14.395], [1.362, 0.641, 13.339], [5.389, 0.41, 15.337]]}, "structure_after_r2SCAN": {"cell_angstrom": [10.5, 10.5, 28.0], "elements": "O O O O O Si Si Si Si O Si Si O O O O O O O O Si Si O O Si Si O O O O Si O O Si Si O O Si O O Si Si Si Si O Si O O O O O O Si Si O O O Si O O O O O Si O O O O O Si O O Hf O Hf Hf Hf Hf O O O O O O O O O O O Hf O O O O O O O O O O O O O O Hf Hf Hf O O O O O Hf Hf Hf O O O O O Hf Hf Hf Hf Hf Hf O Hf O Hf Hf O O O O O Hf Hf O O Hf O O O O O La O O Lu La O Lu O", "tags": "0110100111100100111001010110001111000011111110111000011100000000001110012211112111212112212221211212122112122121212112121221222211221111212221121111111111", "positions_angstrom": [[1.5, 6.109, 8.686], [6.639, 2.44, 12.64], [4.414, 8.772, 14.185], [9.453, 1.032, 5.359], [0.787, 10.125, 11.664], [4.208, 8.184, 6.364], [9.647, 2.476, 6.154], [6.406, 6.28, 11.586], [2.864, 8.312, 13.991], [3.818, 9.41, 10.657], [7.348, 4.277, 9.636], [3.072, 6.487, 8.552], [7.533, 4.379, 8.055], [8.026, 6.543, 11.928], [8.498, 3.562, 5.74], [2.8, 2.696, 7.678], [1.166, 4.14, 14.663], [10.113, 5.174, 12.613], [5.486, 7.607, 11.585], [9.347, 2.106, 7.717], [7.524, 4.675, 6.468], [9.334, 5.737, 11.274], [7.769, 8.031, 7.797], [0.667, 2.633, 12.575], [6.704, 9.218, 7.827], [0.396, 7.31, 8.994], [10.166, 10.77, 15.05], [3.265, 4.152, 5.593], [8.193, 6.123, 6.084], [9.105, 8.671, 5.557], [10.592, 3.784, 13.482], [8.101, 9.318, 16.305], [9.669, 0.424, 9.749], [5.906, 2.205, 11.23], [9.963, 10.041, 5.87], [0.976, 9.902, 5.351], [5.645, 8.907, 6.642], [2.952, 1.328, 8.542], [5.831, 0.594, 11.011], [3.316, 1.554, 14.022], [9.114, 9.499, 14.988], [3.911, 7.883, 11.194], [0.708, 10.336, 10.088], [4.162, 1.147, 15.321], [10.094, 6.757, 10.307], [2.338, 2.895, 6.121], [1.885, 1.02, 9.778], [3.561, 6.765, 10.08], [6.378, 5.481, 10.175], [3.351, 7.867, 7.717], [0.69, 3.065, 5.989], [9.98, 10.101, 7.492], [4.397, 5.188, 6.232], [5.006, 10.238, 9.942], [5.934, 9.133, 9.234], [4.472, 2.922, 11.396], [5.934, 4.643, 6.028], [2.359, 10.478, 5.966], [3.961, 5.355, 7.8], [3.424, 9.337, 5.544], [2.252, 0.192, 7.598], [2.692, 1.472, 5.371], [4.458, 0.77, 8.806], [8.807, 7.499, 6.69], [10.143, 7.243, 7.554], [4.354, 6.725, 5.617], [0.894, 8.812, 9.39], [8.766, 4.49, 10.417], [6.765, 2.823, 9.986], [9.003, 0.622, 8.274], [7.481, 0.161, 7.844], [2.87, 7.785, 12.426], [4.543, 5.447, 21.86], [5.693, 3.696, 22.285], [8.758, 9.057, 18.199], [6.171, 3.571, 16.96], [3.608, 5.201, 18.214], [1.222, 10.521, 16.57], [10.943, 3.706, 22.289], [2.121, 10.74, 18.605], [2.327, 7.054, 14.851], [7.452, 3.613, 18.662], [3.251, 3.704, 22.236], [1.968, 5.641, 17.128], [6.013, 5.448, 20.471], [4.742, 3.528, 18.503], [9.931, 7.345, 18.014], [6.012, 8.949, 20.468], [10.939, 10.705, 22.284], [6.15, 9.186, 14.944], [8.498, 10.703, 22.234], [8.54, 8.953, 20.277], [6.014, 1.951, 20.466], [6.646, 7.253, 15.183], [3.248, 10.701, 22.231], [10.017, 10.643, 17.797], [4.393, 2.469, 16.285], [3.292, 1.956, 20.276], [7.61, 2.065, 16.583], [3.29, 8.955, 20.272], [7.409, 5.333, 16.803], [5.69, 10.7, 22.281], [5.688, 7.198, 22.284], [10.014, 5.478, 16.286], [5.974, 6.951, 17.081], [1.878, 10.706, 20.758], [3.44, 1.856, 18.149], [8.541, 5.452, 20.279], [10.939, 7.202, 22.285], [7.371, 7.268, 18.562], [8.496, 7.206, 22.234], [6.423, 3.67, 14.919], [7.132, 3.7, 20.759], [8.694, 1.844, 18.195], [1.882, 3.706, 20.76], [5.393, 8.881, 16.813], [1.572, 1.988, 16.607], [8.543, 1.955, 20.278], [7.592, 10.686, 18.715], [8.5, 3.703, 22.236], [8.91, 5.481, 18.075], [4.541, 8.949, 21.857], [9.791, 8.953, 21.862], [0.847, 7.133, 16.178], [7.128, 7.2, 20.76], [9.794, 5.452, 21.863], [3.247, 7.205, 22.227], [4.546, 1.949, 21.86], [1.831, 8.624, 17.19], [0.946, 3.916, 16.694], [7.129, 10.701, 20.759], [0.762, 8.955, 20.472], [4.28, 7.169, 18.365], [4.889, 5.289, 16.65], [3.389, 10.677, 16.399], [7.92, 9.937, 13.956], [9.795, 1.955, 21.863], [3.773, 9.263, 18.103], [0.764, 1.958, 20.473], [3.292, 5.45, 20.274], [1.876, 7.204, 20.756], [4.71, 10.889, 18.628], [9.916, 3.586, 17.987], [0.762, 5.454, 20.47], [5.961, 5.406, 12.854], [1.92, 9.566, 14.468], [4.457, 3.738, 13.455], [2.171, 3.63, 18.57], [9.945, 8.109, 14.995], [7.626, 1.841, 14.372], [7.924, 5.453, 14.378], [9.185, 3.358, 14.22], [1.348, 0.764, 13.22], [5.672, 0.691, 14.938]]}, "run_times": ["melt and quench of 2 cells with the learned potential PET-MAD, 64 runs (154 atoms): 2,233 to 4,545 s each on 4 vCPUs (AMD EPYC, Intel Xeon).", "r²SCAN relaxation, 128 runs (154 atoms): 103 to 852 s each on 16 vCPUs (AMD EPYC, Intel Xeon).", "HSE06 single point, 4 runs (154 atoms): 422 to 694 s each on 16 vCPUs (AMD EPYC)."]}